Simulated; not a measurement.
{"formula": "MgTa2Ir3Sb3", "space_group": "Cc", "property": "point defect", "of": {"defect": "Ir vacancy", "site": ["Ir", "4a", 0.3644, 0.4065, 0.1145]}, "method": {"name": "r²SCAN supercell at one k-point, searched from several starting structures in PBEsol, corrected for its size, and set against HSE06's band edges", "program": "VASP 6.6.1, with our DFT code for the band edges and the permittivity, and pydefect 0.10.1 for the correction"}, "caution": "Some of these results are doubtful; see the notes after them.", "values": {"host_band_gap_eV": 1.52, "stable_charges": [1, 0], "transition_levels": [{"charges": "+1/0", "above_valence_band_eV": 1.3, "below_conduction_band_eV": 0.22}], "formation_energy_with_fermi_level_at_valence_band_top_eV": {"+1": 0.82, "0": 2.13, "-1": 3.74, "-2": 5.79}, "formation_energy_with_fermi_level_in_mid_gap_eV": 1.59, "growth_for_these_energies": {"favours_the_defect": "most", "chemical_potentials_from_elements_at_0_K_eV": {"Ir": -1.4}, "in_equilibrium_with": ["solid Mg₃Sb₂ from the Materials Project", "solid TaSb₂ from the Materials Project", "solid Ta₅Sb₄ from the Materials Project"]}, "opposite_growth": {"chemical_potentials_from_elements_at_0_K_eV": {"Ir": -0.58}, "in_equilibrium_with": ["solid IrSb₃ from the Materials Project", "solid TaIr₃ from the Materials Project", "solid Mg₃Sb₂ from the Materials Project"], "adds_to_formation_energy_eV": 0.82}, "unpaired_electrons": {"+1": 0, "0": 1}, "capture_of_a_carrier": {"charge_before": 0, "captures": "hole", "zero_phonon_line_eV": 1.3, "relaxation_energy_eV": 0.11, "mean_phonon_energy_meV": null, "huang_rhys_factor": null, "classical_barrier_to_nonradiative_capture_eV": null, "emission_peak_if_radiative_eV": 1.2, "emission_width_at_300_K_eV": 0.17}}, "structure": {"cell": {"a": 7.608, "b": 13.17, "c": 7.614, "beta": 109.51}, "sites": [["Mg", "4a", 0, 0.0856, 0], ["Ta", "4a", 0.0027, 0.2517, 0.5052], ["Ta", "4a", 0.0048, 0.4168, 0.0051], ["Ir", "4a", 0.3644, 0.4065, 0.1145], ["Ir", "4a", 0.3721, 0.2402, 0.6373], ["Ir", "4a", 0.3969, 0.0833, 0.1368], ["Sb", "4a", 0.2417, 0.0774, 0.7565], ["Sb", "4a", 0.2508, 0.2468, 0.2578], ["Sb", "4a", 0.2662, 0.4198, 0.7488]], "relaxed_in": "r²SCAN", "starting_structure": "a calculated one from the Open Quantum Materials Database"}, "ground_state": {"method": "r²SCAN", "program": "our DFT code", "energy_above_hull_meV_per_atom": 0, "magnetic_order": "none"}, "notes_on_the_results": {"notes": ["Charges from +3 to −3 were calculated, in a supercell of 54 atoms whose images lie 9.8 Å apart. There, at one mean-value k-point, away from Γ, VASP relaxed 17 defect structures with PBEsol, and then, with r²SCAN, the best at each charge that the defect held. A relaxation stops, often at its first step in the second functional, once it is predicted to gain under 4 meV more in the first or 8 meV in the second, and that gain is counted. One that runs out of steps may have up to 50 meV left. The size correction (after Kumagai and Oba) uses a static permittivity of 22 to 23 by axis. Of three sites it is on the one that is lowest at a charge of +1, by 0.64 and 0.86 eV in PBEsol. Its other charges were started only there, and on another site its levels may differ.", "Aligned by the mean electrostatic potential, HSE06's valence-band top lies 0.27 eV below r²SCAN's, and its conduction-band bottom 0.16 eV above r²SCAN's, whose gap is 1.09 eV with the supercell's settings. These values leave out spin–orbit coupling, which narrows the ground state's gap by 0.10 eV. Unless it is said below, a deep level stays put while those edges move, so its depth changes by that edge's shift.", "No negative state was found to be stable in the gap (though the crossing (0/−1) lies only 0.09 eV inside the conduction band).", "At a charge of +1, its 2 nearest Ta (at first 2.59 Å away) move about 0.05 Å inwards, its 4 nearest Sb (at first 2.64 to 2.72 Å away) move about 0.15 Å inwards, and its 2 nearest Mg (at first 2.77 to 2.83 Å away) move about 0.05 Å outwards. At a charge of 0, with one unpaired electron and 67% of the atoms' spin on two Ta, its 2 nearest Ta (at first 2.59 Å away) move about 0.1 Å inwards, its 4 nearest Sb (at first 2.64 to 2.72 Å away) move about 0.15 Å inwards, and its 2 nearest Mg (at first 2.77 to 2.83 Å away) move about 0.05 Å outwards.", "At a charge of 0 the defect can capture a hole from the valence-band top, which frees 1.30 eV. The atoms then move, by 1.5 amu^½ Å in mass-weighted distance, and give 0.11 eV to phonons, so the emission peaks at 1.20 eV. Of that relaxation, 0.04 eV is the correction for the cell's size, mostly for the ions' polarisation beyond it. The motion and its forces are only those within the cell. They relax too little within the cell for the phonons' energy to be told from noise, but by a classical estimate the band is 0.17 eV wide at half its height at 300 K. As it came, that energy is 20 meV, for a Huang–Rhys factor of 5.2, which is only for information. The two states' parabolas cross 3.4 eV up, which is the classical barrier to capture without light. Any error in HSE06's gap passes into these energies. With so little relaxation the barrier can't be told from noise either. In our tests in GaN, this method's emission peaks were 0.15 to 0.9 eV too low.", "With the Fermi level at the valence-band top, the formation energy is 7.76 eV at a charge of −3. By these runs that charge is never stable, and in a larger cell the defect may not keep it.", "At a charge of −1 and −2, where it isn't stable, the last carriers may be the band's own, which only so small a cell holds near the defect.", "The remaining notes are on the crystal's structure and ground state.", "Without spin–orbit coupling, a narrow gap in r²SCAN of a compound of Sb, Te, Hg or Tl can be too wide as well as too narrow."], "on_the_method": {"known_error": "This sort of defect wasn't checked systematically, but donors' levels deeper than 0.1 eV were 0.4 eV from measured ones on average, and anion vacancies' 0.6 eV; formation energies were 0.5 eV off for Schottky and Frenkel pairs, nearly all in halides, and a like calculation of neutral oxygen vacancies was 0.8 eV off."}}, "run_times": {"this_property": ["Our DFT code, r²SCAN single point (18 atoms, 3×3×3 k-mesh): 22 s on 4 vCPUs (Intel Xeon).", "Our DFT code, HSE06 single point with band energies (18 atoms, 36 k-points, bands at 2 k-points): 4.2 min on 16 vCPUs (Intel Xeon).", "Our DFT code, r²SCAN single point with band energies (18 atoms, 63 k-points, bands at 4 k-points): 38 s on 4 vCPUs (Intel Xeon).", "Our DFT code, r²SCAN DFPT Γ-point phonons, permittivity and Born charges with their ground state (18 atoms, 4×4×4 k-mesh, further k-points of its own for the field's response): 5.5 min on 16 vCPUs (Intel Xeon).", "pydefect, finite-size charge corrections, 21 runs: 2 to 3 s each on 4 vCPUs, summing to 49 s.", "Its runs, timed or not, include those on the perfect crystal, and any on an element, but not those behind its hull of competing phases."]}}